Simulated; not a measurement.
{"formula": "Cu2CdSnSe3S", "space_group": "Cm", "property": "a calculation that gave no result", "of": {"calculation": "the study of a defect in DD-RSH-CAM", "settings": {"put": "vacancy", "on": "S"}}, "method": {"name": "the study of a defect in DD-RSH-CAM, for the crystal as relaxed in r²SCAN", "program": "dft"}, "notes": ["The remaining notes are on the crystal's structure and ground state.", "r²SCAN puts Cu's and Ag's filled d levels too high, so such a compound's gap is typically 0.6 to 1.1 eV too narrow, and can close."], "structure": {"cell": {"a": 8.172, "b": 8.185, "c": 6.962, "beta": 125.59}, "sites": [["Cu", "4b", 0, 0.2357, 0], ["Cd", "2a", 0.4854, 0, 0.4789], ["Sn", "2a", 0.9977, 0, 0.4849], ["Se", "2a", 0.6104, 0, 0.2018], ["Se", "4b", 0.1355, 0.2452, 0.7686], ["S", "2a", 0.0995, 0, 0.2129]], "relaxed_in": "r²SCAN", "starting_structure": "a calculated one from the Open Quantum Materials Database"}, "ground_state": {"method": "r²SCAN", "program": "dft", "energy_above_hull_meV_per_atom": 13, "magnetic_order": "none"}, "notes_on_the_results": {"notes": ["In r²SCAN the crystal has almost no gap, so it has no permittivity from which to take a share of exact exchange."]}}